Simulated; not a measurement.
{"formula": "Cs3Fe2F9", "space_group": "P6_3/mmc", "property": "orbital make-up of the electronic states", "method": {"name": "r²SCAN+U (U = 2.5 eV on Fe), with Löwdin's projections of the states", "program": "our DFT code", "known_error": "In our tests on eleven compounds of Cr to Ni, VASP's U, which acts on other orbitals than our DFT code's, gave the d states 1 to 9 points more of the valence edge, in one made the lowest empty state another band's, and moved the d states' centre up by up to 0.4 eV and the anion's p down by up to 0.6 in the five where those were compared, while another choice of orbitals often changes a share by 10 to 60% of itself."}, "notes": ["Our DFT code projects the states on free atoms' orbitals, made orthogonal by Löwdin's method, and our own script averages over energy, so counts and shares are approximate.", "A shell's centre is the mean energy of the middle 80% of its filled states, over all its element's atoms, and its marks are the means around their 10% and 90% points. Its count includes its share of the bonds, so a formally empty shell has one too.", "What a shell has below the lowest energy that is counted, as in the 2s bands of N, O and F, is left out, so its count can be short.", "Energies are from the valence-band top, and states are counted down to −12 eV, or −17 for Cs 5p. A shell may have gaps between its marks, so its centre is a mean and needn't be a level. Weight in a distant band can pull a mark far out, and the centre too.", "The U lowers the filled states of the shell that it acts on and raises the empty ones, so these figures depend on its size.", "The shares of the highest filled and the lowest empty state are means over any states that are degenerate with them. Those within 0.3 eV can differ, since a flatter band nearby can outweigh that state.", "The rest of the states lies in shells that aren't named, such as most elements' outer s, or in no orbital, as between the atoms. Most metals' empty p shells aren't projected on, so their neighbours' counts and shares take in part of that weight.", "The empty d shell of Cs isn't projected on, so the other atoms' shares take in part of that weight.", "These states are calculated without spin–orbit coupling, which would split Cs 5p.", "The remaining notes are on the crystal's structure and ground state.", "The crystal's relaxation began in space group P-62c with 28 atoms in the primitive cell, and ended within 0.03 Å of the higher symmetry of space group P6_3/mmc.", "In our tests on five chlorides and bromides, the gap in r²SCAN with a U was up to 1.5 eV too narrow. We have tested no fluoride, whose gap may be several eV too narrow.", "r²SCAN+U can choose the wrong magnetic order, or give one to a crystal that really has none."], "caution": "The crystal's structure or ground state is in some doubt; see the notes after the results.", "structure": {"cell": {"a": 6.34, "c": 14.755}, "sites": [["Cs", "2c", "1/3", "2/3", 0.25], ["Cs", "4f", "1/3", "2/3", 0.5687], ["Fe", "4e", 0, 0, 0.1513], ["F", "6h", 0.867, 0.734, 0.25], ["F", "12k", 0.151, 0.302, 0.093]], "relaxed_in": "r²SCAN+U (U = 2.5 eV on Fe)", "starting_structure": "a calculated one from the Materials Project"}, "values": {"filled_shells": {"Cs 5p": {"electrons_per_atom": 6.0, "centre_eV": -4.74, "lower_mark_eV": -5.2, "upper_mark_eV": -3.4}, "Fe 3d": {"electrons_per_atom": 5.5, "centre_eV": -4.78, "lower_mark_eV": -6.0, "upper_mark_eV": -0.9}, "F 2p": {"electrons_per_atom": 5.7, "centre_eV": -1.83, "lower_mark_eV": -3.9, "upper_mark_eV": -0.7}}, "shares_within_0.3_eV_of_the_valence_band_top_percent": {"F 2p": 74, "Fe 3d": 24, "the rest": 2}, "shares_within_0.3_eV_of_the_conduction_band_bottom_percent": {"Fe 3d": 90, "F 2p": 9, "the rest": 1}, "shares_of_the_highest_filled_state_percent": {"F 2p": 73, "Fe 3d": 25, "the rest": 2}, "shares_of_the_lowest_empty_state_percent": {"Fe 3d": 87, "F 2p": 11, "the rest": 1}}, "ground_state": {"method": "r²SCAN+U", "program": "our DFT code", "energy_above_hull_meV_per_atom": 0, "magnetic_order": "antiferromagnetic", "kind_of_order_is_decided_in_this_method": false}, "notes_on_the_results": {"notes": ["The highest energy at which Cs 5p holds most of the states is −4.39 eV, and the next band begins 0.45 eV above that.", "The remaining notes are on the crystal's structure and ground state.", "The magnetic order is undecided, since the lowest states are too close to rank with confidence."]}, "run_times": {"this_property": ["Our DFT code, r²SCAN+U single point with density of states (28 atoms, 75 k-points, 400-point k-mesh for the density of states, spin-polarised): 2.1 min on 16 vCPUs (AMD EPYC)."]}}